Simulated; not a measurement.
{"formula": "Ti7Nb3", "space_group": "Immm", "property": "orbital make-up of the electronic states", "method": {"name": "r²SCAN, with Löwdin's projections of the states", "program": "our DFT code", "known_error": "In our tests on 61 crystals, our DFT code and VASP agreed within 0.05 eV on a centre and 1 point on a share nine times in ten, but another choice of orbitals often changes a share by 10 to 60% of itself, and typically moves a centre by 0.1 eV, or by 0.3 for an early metal's d and 0.7 for a metal's p."}, "notes": ["Our DFT code projects the states on free atoms' orbitals, made orthogonal by Löwdin's method, and our own script averages over energy, so counts and shares are approximate.", "A shell's centre is the mean energy of the middle 80% of its filled states, over all its element's atoms, and its marks are the means around their 10% and 90% points. Its count includes its share of the bonds, so a formally empty shell has one too.", "Energies are from the Fermi level, and states are counted down to −17 eV. A shell may have gaps between its marks, so its centre is a mean and needn't be a level. Weight in a distant band can pull a mark far out, and the centre too.", "Densities of states are of both spins, and are converged to about 5%, except beside narrow peaks and in dips. Those at the Fermi level are averaged over about 0.1 eV, so beside a steep edge they take in its tail.", "The rest of the states lies in shells that aren't named, such as most elements' outer s, or in no orbital, as between the atoms. Most metals' empty p shells aren't projected on, so their neighbours' counts and shares take in part of that weight."], "caution": "The crystal's structure or ground state is in some doubt; see the notes after the results.", "structure": {"cell": {"a": 4.562, "b": 5.589, "c": 13.671}, "sites": [["Ti", "2a", 0, 0, 0], ["Ti", "4j", 0.5, 0, 0.3006], ["Ti", "8l", 0, 0.2475, 0.3983], ["Nb", "2d", 0.5, 0, 0.5], ["Nb", "4i", 0, 0, 0.1989]], "relaxed_in": "r²SCAN", "starting_structure": "a calculated one from the Alexandria database"}, "values": {"filled_shells": {"Ti 3d": {"electrons_per_atom": 2.8, "centre_eV": -1.42, "lower_mark_eV": -2.8, "upper_mark_eV": -0.2}, "Nb 4d": {"electrons_per_atom": 4.6, "centre_eV": -1.71, "lower_mark_eV": -3.1, "upper_mark_eV": -0.5}}, "states_at_the_fermi_level_per_eV_per_atom": 1.21, "mean_states_per_eV_per_atom_in_ranges_from_the_fermi_level": {"−1.5 to 0 eV": 1.27, "−0.3 to 0 eV": 1.16, "0 to 0.3 eV": 1.15, "0 to 1.5 eV": 1.37}, "shares_at_the_fermi_level_percent": {"Ti 3d": 71, "Nb 4d": 18, "the rest": 12}, "states_at_the_fermi_level_per_eV_per_atom_of_its_element": {"Ti 3d": 1.23, "Nb 4d": 0.71}}, "ground_state": {"method": "r²SCAN", "program": "our DFT code", "energy_above_hull_meV_per_atom": 67, "magnetic_order": "ferromagnetic", "kind_of_order_is_decided_in_this_method": false}, "notes_on_the_results": {"notes": ["Within 1.5 eV of the Fermi level the density of states, per eV and atom and averaged over about 0.1 eV, is highest (1.66) at +0.55 eV. Within 1.5 eV of the Fermi level it is lowest (0.95) at −0.40 eV.", "The remaining notes are on the crystal's structure and ground state.", "The crystal's relaxation began in space group C2/m with 10 atoms in the primitive cell, and ended within 0.03 Å of the higher symmetry of space group Immm.", "The magnetic order is undecided, since the lowest states are too close to rank with confidence. DFT often gives a metal weak moments that the real one lacks, so this one's may not be real."]}, "run_times": {"this_property": ["Our DFT code, r²SCAN single point with density of states (10 atoms, 448 k-points, 2,925-point k-mesh for the density of states, spin-polarised): 2.4 min on 16 vCPUs (AMD EPYC)."]}}